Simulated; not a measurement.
{"formula": "PtCu4Au4", "space_group": "I4/mmm", "property": "optical response and colour of a metal", "method": {"name": "r²SCAN", "program": "dft", "known_error": "In our tests on 21 metals, its reflectance near 633 nm missed the measured one by 4 percentage points in the median, but by 19 to 28 in copper, TiN and AuAl₂, and in an earlier test by 38 in VN."}, "notes": ["The spectrum is that of independent particles, without local fields or spin–orbit coupling. The free electrons' damping isn't calculated, but taken as 0.1 eV. The transitions between bands are smeared by 0.1 eV, and their lifetimes, which would smooth peaks and dips, are left out.", "A reflectance is a flat surface's at normal incidence, and the colour is that of its mirror reflection in daylight. They and ε are means over polarisations. The film is free-standing and has that mean ε, and the sunlight is AM1.5G. The sphere is far smaller than the wavelength, and a value for a range is a mean over photon energy.", "r²SCAN puts the filled d bands of Cu and Au too high, so any transitions from them begin too low, in a true metal by some tenths of an eV.", "The lowest plasmon is taken as the first energy at which ε₁ rises through zero with an ε₂ under 2, or under 5 if that zero is sharp."], "structure": {"cell": {"a": 8.486, "c": 3.68}, "sites": [["Pt", "2a", 0, 0, 0], ["Cu", "8h", 0.335, 0.335, 0], ["Au", "8i", 0.3208, 0, 0]], "relaxed_in": "r²SCAN", "starting_structure": "a calculated one from the Alexandria database"}, "values": {"unscreened_plasma_energy_of_free_electrons_eV": 6.34, "polarisation_of_plasmon_and_onset": "none, as they are those of the mean ε", "lowest_plasmon_eV": null, "interband_onset_eV": null, "reflectance_percent": {"450 nm": 55, "550 nm": 63, "633 nm": 67, "650 nm": 69}, "permittivity_at_633_nm": {"ε1": -11, "ε2": 14}, "interband_ε2": {"0.5 eV": 60, "0.75 eV": 43, "1 eV": 45, "1.25 eV": 26, "1.5 eV": 18, "2 eV": 13, "3 eV": 8.4, "5 eV": 5.0}, "plasmonic_quality_−ε1/ε2_at_633_nm": 0.81, "colour_CIELAB": {"L*": 83, "a*": 1, "b*": 7, "C*": 7}, "sunlight_absorbed_by_an_opaque_piece_percent": 29, "daylight_through_a_10_nm_film_percent": 31, "width_of_hyperbolic_range_eV": 0.0, "absorption_of_a_small_sphere_in_water_um2_per_um3": {"400 to 700 nm": 23, "700 to 1350 nm": 3.6}, "mean_interband_ε2_from_800_to_2500_nm": 36}, "ground_state": {"method": "r²SCAN", "program": "dft", "energy_above_hull_meV_per_atom": 28, "magnetic_order": "none"}, "notes_on_the_results": {"notes": ["The free electrons' plasma energy is 6.34 eV (6.3 across c and 6.4 along c). The mean ε₁ first rises through zero at 5.57 eV, but with an ε₂ of 4.5 that is too damped to count as a plasmon. With such a loss a zero counts only if its width is under a fifth of its energy, and this one's width is 5.03 eV. The mean ε has no plasmon up to 24 eV.", "The mean ε₂ of the transitions between bands is already over 1 at 0.3 eV, the lowest energy that is looked at, so no onset is given.", "At 633 nm, depending on the polarisation, it reflects 68% across c and 65% along c, a contrast of 3 points.", "The absorption of a small sphere of it in water has no strong, clear peak between 0.5 and 5 eV, but rises to 87 μm² per μm³ by 5 eV. The sphere's plasmon needs ε₁ near −3.5 and a small ε₂.", "From 5.89 eV to 6.79 eV, ε₁ is negative for one polarisation and positive for another. But to count as hyperbolic it has to be larger in size than ε₂ in both, and no such range is 0.05 eV wide. Within that stretch it comes nearest at 6.28 eV, where ε is −0.34 + 4.5i across c and 0.41 + 4.6i along c."]}, "run_times": {"this_property": ["r²SCAN single point with independent-particle optics (9 atoms, 648 k-points, 132 bands, k·p interpolation between the k-points): 1.8 min on 4 vCPUs (AMD EPYC)."]}}